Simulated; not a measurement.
{"formula": "Cr5B3", "space_group": "I4/mcm", "property": "relaxed structure and ground state", "method": {"name": "PBEsol", "program": "dft", "in_general": "The crystal is relaxed with density functional theory in a plane-wave PAW code, using PBEsol, a GGA functional, with spin. DFT starts from a learned potential's guess (PET-MAD or PET-OMat) where that lies near the starting structure, and from the starting structure too where the guess goes far. A few collinear magnetic orders are tried wherever a moment survives, and the relaxation keeps the starting symmetry unless such an order lowers it. All this is at 0 K, for perfectly ordered crystals, without zero-point energy, spin–orbit coupling, a Hubbard U or long-range dispersion forces."}, "structure": {"cell": {"a": 5.385, "c": 9.847}, "sites": [["Cr", "4c", 0, 0, 0], ["Cr", "16l", 0.1709, 0.6709, 0.1463], ["B", "4a", 0, 0, 0.25], ["B", "8h", 0.3815, 0.8815, 0]], "relaxed_in": "PBEsol", "starting_structure": "a calculated one from the Materials Project", "before_relaxation": {"space_group": "I4/mcm", "cell": {"a": 5.41, "c": 9.864}, "sites": [["Cr", "4c", 0, 0, 0], ["Cr", "16l", 0.1711, 0.6711, 0.146], ["B", "4a", 0, 0, 0.25], ["B", "8h", 0.3819, 0.8819, 0]]}}, "values": {"volume_Å3_per_atom": 8.92, "density_g_per_cm3": 6.8, "formation_energy_eV_per_atom": -0.468, "band_gap_eV": 0.0, "magnetic_order": "none"}, "notes_on_the_results": {"notes": ["Relaxed Cr₅B₃: space group I4/mcm, 16 atoms in the primitive cell, 8.92 Å³ per atom, 6.80 g/cm³", "Neighbours: Cr1 has 6 B (4 at 2.15 and 2 at 2.46 Å) and 8 Cr at 2.46 Å [CrB₆ octahedron, uneven bonds]. Cr2 has 5 B (2 at 2.14, 1 at 2.16 and 2 at 2.24 Å) and 11 Cr at 2.37 to 2.88 Å. B1 has 10 Cr (8 at 2.24 and 2 at 2.46 Å). B2 has 1 B at 1.81 Å and 8 Cr (4 at 2.14, 2 at 2.15 and 2 at 2.16 Å).", "Formation energy: −0.468 eV per atom, from bcc Cr (space group Im-3m) and α-rhombohedral B (space group R-3m).", "Magnetism: no moments. No lower state came from starting with parallel or opposed spins.", "Band gap (PBEsol): none, so it is a metal. The density of states at the Fermi level, averaged over about 0.1 eV, is 0.75 per eV per atom."]}, "run_times": {"this_calculation": ["The learned potential PET-OMat, first guess at the structure, which DFT may not use (16 atoms): 9 s on 4 vCPUs (AMD EPYC).", "PBEsol single point, 16 runs: from 5 s (16 atoms, 75 k-points, spin-polarised) to 16 s (16 atoms, 200 k-points, spin-polarised, light settings) on 4 vCPUs (AMD EPYC), summing to 2.7 min.", "PBEsol single point, 4 runs (spin-polarised, light settings): from 6 s (16 atoms, 245 k-points) to 11 s (16 atoms, 200 k-points) on 16 vCPUs, summing to 35 s.", "PBEsol relaxation (16 atoms, 245 k-points, 8 steps): 10 s on 4 vCPUs (AMD EPYC).", "PBEsol single point with band energies (16 atoms, 300 k-points, bands at 153 k-points): 6 s on 16 vCPUs (AMD EPYC).", "Together these used 23 vCPU-minutes."]}}